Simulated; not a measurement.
{"formula": "VSiP", "space_group": "C2/m", "property": "relaxed structure and formation energy", "method": {"name": "r²SCAN", "program": "dft", "known_error": "On compounds other than oxides and halides in our tests, it missed measured formation enthalpies by 0.06 eV per atom and volumes by 1.6% on average. Its competing phases and elements may have used any of our builds. Put on one zero, their energies agreed within 0.13 meV per atom in nine of ten, but about one magnetic run in fifty ended in another state."}, "notes": ["A learned potential took the relaxation's first steps, and DFT finished it. No distortion of lower symmetry was looked for, except any that an order of spins or orbitals brings, so the crystal may be unstable against one.", "The hull is built from a list of measured and predicted phases of these elements, in the same method. Most of those were relaxed by a learned potential and then loosely by DFT, which in a few left the potential's cell as it was.", "In our tests the cohesive energies of 22 transition metals missed by 0.4 eV per atom on average, and a compound carries its elements' errors in proportion.", "The states at the Fermi level are averaged over about 0.1 eV.", "The formation energy is relative to bcc V, diamond Si and black P (measured enthalpies usually start from red P or else from white P, which lies higher).", "Our list of phases has no other structure of this formula, so none was compared."], "values": {"formation_energy_eV_per_atom": -0.491, "energy_above_hull_meV_per_atom": 121, "cohesive_energy_eV_per_atom": 4.73, "band_gap_eV": 0.0, "states_at_fermi_level_per_eV_per_atom": 0.19, "unenhanced_sommerfeld_coefficient_mJ_per_K2_per_mol_of_atoms": 0.44, "density_g_per_cm3": 4.97, "volume_Å3_per_atom": 12.25, "magnetic_order": "none", "dimensions_of_bonding": 3, "is_polar": false, "nearest_neighbours_Å": {"Si–Si": 2.42, "V–P": 2.45}, "neighbours": {"V": "5 P (2 at 2.45 and 3 at 2.52 Å), 5 Si (2 at 2.55, 1 at 2.57 and 2 at 2.59 Å) and 4 V (1 at 2.98, 2 at 3.11 and 1 at 3.30 Å)", "Si": "3 Si (1 at 2.42 and 2 at 2.55 Å), 2 P at 2.55 Å and 5 V (2 at 2.55, 1 at 2.57 and 2 at 2.59 Å) [1 more P at 3.04 Å]", "P": "5 V (2 at 2.45 and 3 at 2.52 Å), 3 P (1 at 2.47 and 2 at 2.64 Å) and 2 Si at 2.55 Å"}, "lowest_mixture_of_other_formulas": [{"formula": "VP", "space_group": "P6_3/mmc", "share_of_atoms": 0.667, "formation_energy_eV_per_atom": -0.918, "structure_is_from": "the Materials Project"}, {"formula": "Si", "share_of_atoms": 0.333}], "energy_above_that_mixture_meV_per_atom": 121}, "structure": {"cell": {"a": 8.155, "b": 3.113, "c": 6.279, "beta": 112.71}, "sites": [["V", "4i", 0.0017, 0, 0.2633], ["Si", "4i", 0.3391, 0, 0.9248], ["P", "4i", 0.3359, 0, 0.4075]], "relaxed_in": "r²SCAN", "before_relaxation": {"source": "a calculated one from the Alexandria database", "space_group": "C2/m", "cell": {"a": 8.218, "b": 3.124, "c": 6.314, "beta": 112.61}, "sites": [["V", "4i", 0.0019, 0, 0.2638], ["Si", "4i", 0.3387, 0, 0.9241], ["P", "4i", 0.335, 0, 0.4082]]}}, "notes_on_the_results": {"notes": ["Through its 5 P, V shares a face with 1 V, edges with 6 V, and corners with 4 V (V–P–V 123°). That count leaves out Si.", "No lower state came from starting with parallel spins.", "Its electrons could fill whole bands, but these overlap the next by at least 0.78 eV."]}, "run_times": {"relaxation_and_ground_state": ["The learned potential PET-OMat, first guess at the structure, which DFT may not use (6 atoms): 8 s on 4 vCPUs (AMD EPYC).", "r²SCAN single point, 5 runs (6 atoms): from 6 s (120 k-points, spin-polarised) to 14 s (1,323 k-points) on 4 vCPUs (AMD EPYC), summing to 49 s.", "r²SCAN relaxation (6 atoms, 525 k-points, 7 steps): 10 s on 16 vCPUs (AMD EPYC).", "r²SCAN single point with band energies (6 atoms, 675 k-points, bands at 793 k-points): 5 s on 16 vCPUs (AMD EPYC).", "Together these used 7.8 vCPU-minutes."]}}